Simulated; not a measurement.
{"formula": "RuRh4In5", "space_group": "P4/mmm", "property": "plasma frequency and Fermi velocity", "method": {"name": "r²SCAN", "program": "The DFT code and BoltzTraP2 26.3.1", "known_error": "In our tests on 28 metals, its plasma frequencies missed the measured ones by 13% in the median and were mostly too high, most of all in the magnets Fe and FeSn, at 1.7 and 2.6 times the measured."}, "notes": ["BoltzTraP2 interpolated the bands from 814 irreducible k-points. The sums over the Fermi surface are at 300 K, without spin–orbit coupling. The plasma frequency is Drude's, unscreened. All electrons are taken to have one mean free path λ, which isn't calculated. Correlations that make electrons heavier are left out."], "values": {"plasma_frequency_eV": 4.07, "rms_fermi_velocity_1e5_m_per_s": 6.01, "resistivity_times_mean_free_path_1e-16_ohm_m2": 21.3, "lowest_plasma_frequency_eV": 3.8, "highest_plasma_frequency_eV": 4.2, "resistivity_times_mean_free_path_along_best_axis_1e-16_ohm_m2": 19.4, "resistivity_times_mean_free_path_along_worst_axis_1e-16_ohm_m2": 26.6}, "structure": {"cell": {"a": 3.208, "c": 15.963}, "sites": [["Ru", "1a", 0, 0, 0], ["Rh", "2g", 0, 0, 0.2013], ["Rh", "2g", 0, 0, 0.4003], ["In", "1d", 0.5, 0.5, 0.5], ["In", "2h", 0.5, 0.5, 0.0981], ["In", "2h", 0.5, 0.5, 0.299]], "relaxed_in": "r²SCAN", "starting_structure": "a calculated one from the Alexandria database"}, "ground_state": {"method": "r²SCAN", "program": "dft", "energy_above_hull_meV_per_atom": 28, "magnetic_order": "none"}, "notes_on_the_results": {"notes": ["The plasma frequency is 4.20 eV in the ab plane and 3.80 along c, with a root mean square of 4.07. On their own k-mesh, these sums have 0.29 states per eV and atom at the Fermi level.", "The resistivity times λ is 19.4 × 10⁻¹⁶ Ω m² in the ab plane and 26.6 along c, with a harmonic mean of 21.3."]}, "run_times": {"this_property": ["r²SCAN single point with band energies (10 atoms, 288 k-points, bands at 57 k-points): 14 s on 4 vCPUs (AMD EPYC).", "r²SCAN single point with band energies, 6 runs (10 atoms, 288 k-points): from 9 s (bands at 132 k-points) to 36 s (bands at 320 k-points) on 16 vCPUs (AMD EPYC), summing to 1.9 min.", "BoltzTraP2, band interpolation and Boltzmann transport, 4 runs (10 atoms, 11 bands): from 4 s (57 irreducible k-points) to 9 s (814 irreducible k-points) on 4 vCPUs (AMD EPYC), summing to 26 s.", "Together these used 34 vCPU-minutes."]}}